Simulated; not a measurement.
{"material": "amorphous B₀.₉Zn₀.₁O₁.₄₅ on Si", "family": "amorphous insulators on silicon, germanium and other cubic channels", "design": {"channel": "Si", "host": "B", "guest": "Zn", "share": 0.1, "nitrogen": 0}, "what": "one cell of amorphous B₀.₉Zn₀.₁O₁.₄₅", "formula": "Zn5B48O77", "method": "Quenched from the melt with the learned potential PET-MAD, which also gave the vibrations, and relaxed with its cell in r²SCAN (our DFT code). The gap with vibrations is from one snapshot, so its difference from the gap at rest is noisy. A gap is at Γ. It passes over one filled level for every 20 anions, and up to as many empty ones that are spread over fewer than ten atoms. The optical permittivity is from r²SCAN in VASP.", "check_against_measurements": {"summary": "This method failed its check, against internal photoemission from one group on 12 channels and photoemission from seven groups on silicon. Between channels, a change in the insulator's conduction edge over the channel's valence edge was 0.68 eV off (root mean square), where 0.5 was allowed and predicting no change gives 0.70. A change of insulator was 0.69 eV off for electrons, against 0.64, and 0.87 for holes, against 0.92. Without silica, both were about twice as far off as predicting no change. Against internal photoemission, the conduction edges of insulators other than silica lay 0.5 eV too low on silicon, on average, and 0.5 eV too high on germanium. Barriers for holes were 0.7 eV too high on average, and Al₂O₃'s and HfO₂'s on silicon 0.9 to 2.3 eV too high. Nine of the alloy channels weren't compared, SiGe among them. The channel's gap, which the barrier for electrons subtracts, is unchecked, as are the density, the permittivity and the bonds.", "properties": {}}, "caveats": ["By our own rule, a cell is partly crystallised if its cations' strongest Bragg peak is over half a perfect crystal's. Glassy ones have 0.15 to 0.4 of it, and some lie between.", "The hybrid's gaps of these glasses can miss those of real films by about 2 eV either way. Silica's is 9.9 eV against a measured 8.9 (Afanas'ev and Stesmans, 2000)."], "quench_ps": 15.0, "partly_crystallised": false, "density_g_cm3": 1.948, "optical_permittivity_zz": 2.083, "gap_ev": {"r2scan": 5.133, "hse06": 6.376, "dielectric_dependent_pbe0": 9.501, "dielectric_dependent_pbe0_with_vibrations": 8.86}, "cations": {"B": {"anions_around": 3.042, "median_bond_angstrom": 1.367}, "Zn": {"anions_around": 4.0, "median_bond_angstrom": 1.988}}, "largest_force_left_ev_angstrom": 0.043, "structure_from_learned_potential": {"lattice_angstrom": [[12.223, 0.0, 0.0], [0.0, 12.223, 0.0], [0.0, 0.0, 12.223]], "sites_fractional": [["O", 0.4946, 0.4152, 0.3435], ["B", 0.5927, 0.8397, 0.9955], ["B", 0.3273, 0.9361, 0.4791], ["O", 0.3543, 0.0081, 0.049], ["O", 0.211, 0.4902, 0.7363], ["O", 0.3247, 0.5832, 0.855], ["O", 0.8399, 0.7754, 0.4329], ["O", 0.322, 0.0345, 0.4288], ["B", 0.3782, 0.5964, 0.5628], ["O", 0.8996, 0.3283, 0.3395], ["B", 0.6793, 0.5292, 0.4565], ["O", 0.9696, 0.977, 0.7651], ["O", 0.79, 0.9354, 0.3328], ["B", 0.6713, 0.3543, 0.805], ["O", 0.485, 0.0357, 0.3241], ["O", 0.3753, 0.1974, 0.8439], ["O", 0.4269, 0.0171, 0.8036], ["Zn", 0.8668, 0.3706, 0.6904], ["B", 0.9053, 0.347, 0.4403], ["O", 0.5308, 0.8283, 0.8978], ["O", 0.9391, 0.4123, 0.8168], ["O", 0.1985, 0.6394, 0.3956], ["B", 0.0094, 0.7713, 0.2022], ["O", 0.9311, 0.1176, 0.8917], ["O", 0.0706, 0.2405, 0.9443], ["B", 0.4795, 0.3949, 0.8406], ["O", 0.0632, 0.172, 0.7625], ["O", 0.7693, 0.4284, 0.09], ["B", 0.2733, 0.4786, 0.8375], ["B", 0.6998, 0.9781, 0.8992], ["B", 0.057, 0.8988, 0.4676], ["B", 0.6518, 0.3196, 0.5958], ["O", 0.2236, 0.4293, 0.9278], ["O", 0.3478, 0.7626, 0.9181], ["B", 0.4342, 0.7972, 0.8578], ["O", 0.048, 0.843, 0.1251], ["B", 0.1539, 0.8616, 0.0959], ["B", 0.864, 0.8761, 0.3923], ["O", 0.0873, 0.3922, 0.059], ["B", 0.027, 0.3015, 0.029], ["O", 0.3404, 0.1841, 0.1306], ["O", 0.6683, 0.733, 0.3425], ["B", 0.8753, 0.6248, 0.1883], ["B", 0.4357, 0.7732, 0.4938], ["B", 0.32, 0.279, 0.7935], ["O", 0.7984, 0.9844, 0.8509], ["O", 0.5067, 0.0832, 0.1356], ["Zn", 0.2594, 0.7993, 0.6797], ["O", 0.2902, 0.6374, 0.623], ["B", 0.9905, 0.5079, 0.8323], ["O", 0.9667, 0.9179, 0.4043], ["O", 0.4188, 0.497, 0.5881], ["O", 0.0568, 0.5276, 0.9217], ["B", 0.3995, 0.0923, 0.1055], ["O", 0.6982, 0.2367, 0.5375], ["B", 0.354, 0.0884, 0.8449], ["B", 0.1642, 0.1736, 0.7155], ["B", 0.2594, 0.0003, 0.9889], ["B", 0.0364, 0.8913, 0.7509], ["B", 0.7238, 0.0235, 0.3291], ["O", 0.502, 0.4742, 0.9149], ["B", 0.6117, 0.4982, 0.9295], ["O", 0.7083, 0.3668, 0.68], ["O", 0.2772, 0.9249, 0.5794], ["O", 0.7402, 0.2754, 0.8493], ["O", 0.2302, 0.2652, 0.7332], ["O", 0.3663, 0.3854, 0.8083], ["O", 0.7214, 0.0989, 0.4119], ["O", 0.5989, 0.542, 0.5341], ["B", 0.2643, 0.6897, 0.1316], ["B", 0.2179, 0.592, 0.6994], ["O", 0.4198, 0.6636, 0.4846], ["O", 0.3512, 0.3526, 0.2268], ["O", 0.1155, 0.8004, 0.4631], ["O", 0.202, 0.093, 0.6508], ["B", 0.128, 0.7258, 0.3795], ["O", 0.5485, 0.3564, 0.5675], ["O", 0.6873, 0.4614, 0.8583], ["O", 0.2574, 0.0484, 0.8881], ["O", 0.2382, 0.7982, 0.1332], ["O", 0.076, 0.735, 0.2831], ["O", 0.1697, 0.946, 0.024], ["O", 0.3777, 0.8465, 0.4332], ["O", 0.6398, 0.5582, 0.0198], ["O", 0.6588, 0.0335, 0.2383], ["B", 0.3134, 0.6562, 0.9375], ["O", 0.2912, 0.6321, 0.2222], ["B", 0.0229, 0.1772, 0.8664], ["O", 0.3203, 0.4962, 0.3542], ["B", 0.3901, 0.0846, 0.356], ["B", 0.6769, 0.1983, 0.4338], ["O", 0.6136, 0.2572, 0.3605], ["O", 0.7646, 0.6159, 0.1504], ["B", 0.3885, 0.4206, 0.3078], ["O", 0.9764, 0.5966, 0.7619], ["O", 0.9154, 0.3607, 0.542], ["O", 0.9047, 0.7351, 0.1906], ["O", 0.6842, 0.9047, 0.9815], ["O", 0.939, 0.5431, 0.2135], ["Zn", 0.8968, 0.3958, 0.193], ["B", 0.5935, 0.3682, 0.3658], ["B", 0.5372, 0.9995, 0.7928], ["O", 0.6125, 0.0396, 0.8614], ["B", 0.2673, 0.5897, 0.3219], ["O", 0.1512, 0.6798, 0.7322], ["B", 0.7262, 0.5294, 0.0851], ["B", 0.5231, 0.4651, 0.5622], ["B", 0.7528, 0.7067, 0.4063], ["O", 0.1402, 0.9071, 0.7083], ["O", 0.5684, 0.788, 0.0865], ["O", 0.5657, 0.9332, 0.7052], ["B", 0.1244, 0.4507, 0.9701], ["B", 0.5005, 0.8511, 0.672], ["O", 0.2678, 0.6315, 0.0354], ["O", 0.3613, 0.1876, 0.324], ["B", 0.5504, 0.0534, 0.2333], ["O", 0.5536, 0.3294, 0.7957], ["B", 0.8986, 0.0262, 0.8363], ["O", 0.6795, 0.4371, 0.391], ["Zn", 0.6625, 0.7466, 0.1943], ["O", 0.9279, 0.2852, 0.0754], ["B", 0.1715, 0.9867, 0.6159], ["B", 0.3531, 0.2418, 0.2264], ["O", 0.7617, 0.6028, 0.4515], ["O", 0.5083, 0.8126, 0.5697], ["Zn", 0.8109, 0.3229, 0.9717], ["B", 0.0397, 0.6869, 0.7591], ["O", 0.4198, 0.803, 0.7424], ["O", 0.9985, 0.7882, 0.7757], ["O", 0.0909, 0.9813, 0.5328]]}, "structure_after_r2scan": {"lattice_angstrom": [[12.464, -0.086, 0.235], [-0.086, 12.154, -0.093], [0.235, -0.093, 11.694]], "sites_fractional": [["O", 0.49, 0.4307, 0.3493], ["B", 0.5829, 0.7947, 0.9728], ["B", 0.3115, 0.9434, 0.4563], ["O", 0.328, 0.0191, 0.0719], ["O", 0.2237, 0.4837, 0.7368], ["O", 0.3463, 0.57, 0.8519], ["O", 0.8209, 0.813, 0.4187], ["O", 0.3049, 0.0444, 0.4099], ["B", 0.3814, 0.6149, 0.561], ["O", 0.8949, 0.3177, 0.3691], ["B", 0.6771, 0.5568, 0.4334], ["O", 0.9765, 0.9695, 0.7954], ["O", 0.8032, 0.9755, 0.3084], ["B", 0.6729, 0.3549, 0.8163], ["O", 0.4818, 0.0609, 0.3289], ["O", 0.3912, 0.1761, 0.7755], ["O", 0.4681, 0.0281, 0.8657], ["Zn", 0.8617, 0.3391, 0.7275], ["B", 0.911, 0.3229, 0.4743], ["O", 0.5342, 0.8062, 0.8666], ["O", 0.9373, 0.4026, 0.8561], ["O", 0.1843, 0.6418, 0.391], ["B", 0.0035, 0.7556, 0.1813], ["O", 0.9263, 0.1236, 0.9048], ["O", 0.0797, 0.2286, 0.9542], ["B", 0.4798, 0.3702, 0.8497], ["O", 0.0572, 0.1712, 0.7621], ["O", 0.7667, 0.3994, 0.1166], ["B", 0.287, 0.4683, 0.8371], ["B", 0.7188, 0.9402, 0.9216], ["B", 0.0458, 0.9045, 0.4556], ["B", 0.6563, 0.3466, 0.6028], ["O", 0.2397, 0.421, 0.9348], ["O", 0.3478, 0.7574, 0.8986], ["B", 0.4323, 0.7954, 0.8346], ["O", 0.0468, 0.8245, 0.0987], ["B", 0.1515, 0.8535, 0.0772], ["B", 0.8619, 0.9071, 0.3711], ["O", 0.1057, 0.3779, 0.0772], ["B", 0.039, 0.2922, 0.0452], ["O", 0.3669, 0.2093, 0.1029], ["O", 0.6604, 0.774, 0.3143], ["B", 0.8674, 0.6111, 0.1867], ["B", 0.4293, 0.7984, 0.4738], ["B", 0.3274, 0.2651, 0.7664], ["O", 0.8254, 0.9584, 0.9248], ["O", 0.4994, 0.0747, 0.1268], ["Zn", 0.2493, 0.7985, 0.6677], ["O", 0.2864, 0.6428, 0.6213], ["B", 0.9957, 0.4964, 0.8625], ["O", 0.9683, 0.931, 0.3818], ["O", 0.4284, 0.5216, 0.5907], ["O", 0.0754, 0.5149, 0.9389], ["B", 0.3984, 0.1011, 0.0987], ["O", 0.6999, 0.2637, 0.5366], ["B", 0.3791, 0.0845, 0.839], ["B", 0.1593, 0.1711, 0.7142], ["B", 0.26, 0.0014, 0.9855], ["B", 0.0369, 0.882, 0.7681], ["B", 0.7219, 0.0471, 0.3157], ["O", 0.4876, 0.4352, 0.9448], ["B", 0.5912, 0.4632, 0.9733], ["O", 0.7097, 0.3906, 0.6926], ["O", 0.2598, 0.9234, 0.5599], ["O", 0.7537, 0.2784, 0.8452], ["O", 0.2257, 0.2616, 0.7354], ["O", 0.3751, 0.3674, 0.7991], ["O", 0.7153, 0.1209, 0.4054], ["O", 0.6046, 0.5703, 0.524], ["B", 0.2698, 0.6972, 0.1303], ["B", 0.2195, 0.5873, 0.7033], ["O", 0.4199, 0.6872, 0.4821], ["O", 0.3593, 0.3728, 0.2172], ["O", 0.0985, 0.8042, 0.4511], ["O", 0.1953, 0.0883, 0.6474], ["B", 0.1135, 0.7242, 0.368], ["O", 0.5577, 0.3862, 0.5752], ["O", 0.6738, 0.4491, 0.8958], ["O", 0.2802, 0.0506, 0.8818], ["O", 0.2341, 0.8023, 0.1275], ["O", 0.0643, 0.7232, 0.2679], ["O", 0.1709, 0.9363, 0.0001], ["O", 0.3666, 0.8573, 0.405], ["O", 0.6105, 0.503, 0.0807], ["O", 0.6515, 0.046, 0.2289], ["B", 0.3245, 0.6497, 0.931], ["O", 0.304, 0.6508, 0.2267], ["B", 0.0225, 0.1751, 0.8736], ["O", 0.3189, 0.5095, 0.3595], ["B", 0.3803, 0.1011, 0.3456], ["B", 0.6739, 0.2211, 0.431], ["O", 0.6095, 0.2768, 0.3584], ["O", 0.7573, 0.5956, 0.1549], ["B", 0.3894, 0.4369, 0.3075], ["O", 0.9769, 0.5857, 0.7931], ["O", 0.9298, 0.3283, 0.5794], ["O", 0.9002, 0.7201, 0.1704], ["O", 0.6766, 0.8549, 0.9845], ["O", 0.9293, 0.5333, 0.2202], ["Zn", 0.8955, 0.3822, 0.2177], ["B", 0.5898, 0.3875, 0.3589], ["B", 0.5615, 0.9976, 0.8085], ["O", 0.6576, 0.0051, 0.8567], ["B", 0.2665, 0.6003, 0.3235], ["O", 0.1491, 0.6684, 0.744], ["B", 0.7146, 0.4946, 0.1172], ["B", 0.5319, 0.4931, 0.5624], ["B", 0.7402, 0.7439, 0.3801], ["O", 0.1329, 0.8999, 0.7069], ["O", 0.5453, 0.7289, 0.054], ["O", 0.5567, 0.9614, 0.6961], ["B", 0.1423, 0.4383, 0.9844], ["B", 0.491, 0.8843, 0.6534], ["O", 0.2749, 0.6315, 0.0337], ["O", 0.3514, 0.2003, 0.305], ["B", 0.5449, 0.0628, 0.2297], ["O", 0.562, 0.3139, 0.8031], ["B", 0.9063, 0.0165, 0.8738], ["O", 0.6746, 0.4608, 0.3687], ["Zn", 0.6403, 0.7166, 0.171], ["O", 0.9391, 0.2798, 0.0918], ["B", 0.1595, 0.9835, 0.6102], ["B", 0.3609, 0.2617, 0.2074], ["O", 0.752, 0.6352, 0.4123], ["O", 0.4976, 0.8572, 0.5418], ["Zn", 0.8272, 0.3195, 0.9799], ["B", 0.0411, 0.6753, 0.7812], ["O", 0.4104, 0.8299, 0.7234], ["O", 0.0027, 0.7784, 0.7985], ["O", 0.0757, 0.9824, 0.5322]]}, "run_times": ["r²SCAN and HSE06 on the channel's crystal in our DFT code (8 atoms): 26 s on 16 vCPUs (Intel Xeon).", "melt, quench and vibrations of the glass with PET-MAD, 6 runs (130 atoms): 3,396 to 3,554 s each on 4 vCPUs (AMD EPYC).", "r²SCAN relaxation of the glass in our DFT code, 6 runs (130 atoms): 286 to 789 s each on 16 vCPUs (AMD EPYC).", "levels of the glass in our DFT code, once with HSE06 and twice with dielectric-dependent PBE0, 6 runs (130 atoms): 367 to 779 s each on 16 vCPUs (AMD EPYC, Intel Xeon).", "melt and quench of the insulator on the channel with PET-MAD, 10 runs (251 atoms): 706 to 3,174 s each on 16 vCPUs (AMD EPYC, Intel Xeon).", "r²SCAN relaxation of the stack in our DFT code, 10 runs (251 atoms): 131 to 275 s each on 16 vCPUs (AMD EPYC, Intel Xeon)."]}